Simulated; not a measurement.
{"formula": "Zn2SiO4", "space_group": "I-42d", "property": "point defect", "of": {"defect": "Co on Zn's site"}, "method": {"name": "HSE06 supercell at one k-point, with the atoms held where r²SCAN left them after a search in PBEsol, and corrected for its size", "program": "VASP 6.6.1, with our DFT code for the band gap and the permittivities, and pydefect 0.10.1 for the correction", "known_error": "Twelve levels of V to Ni in five semiconductors, none an oxide or halide, lay 0.2 eV too near the valence band on average and up to 0.75."}, "notes": ["Charges from +3 to −1 were calculated, in a supercell of 56 atoms whose images lie 9.5 Å apart. There, at one mean-value k-point, away from Γ, VASP relaxed 23 defect structures with PBEsol, and then, with r²SCAN, the best at each charge that the defect held. A relaxation stops, often at its first step in the second functional, once it is predicted to gain under 4 meV more in the first or 8 meV in the second, and that gain is counted. One that runs out of steps may have up to 50 meV left. The size correction (after Kumagai and Oba) uses a static permittivity of 8.8 to 9.0 by axis.", "Where Co has a partly filled d or f shell, its levels are less sure, since its structures and spins are r²SCAN's, and a hybrid too can misplace such a shell.", "Only the nearest neighbours are listed, so longer bonds may be left out.", "The remaining notes are on the crystal's structure and ground state.", "The measured crystal that matches it was made under high pressure, and may be only metastable at normal pressure.", "A real form can lie above another if it is made at high pressure or temperature. DFT can also misrank two forms, as r²SCAN puts rutile above anatase, and hcp Co above bcc.", "The gap in r²SCAN is typically 20 to 30% too narrow, by our tests."], "caution": "Some of these results are doubtful; see the notes after them.", "values": {"host_band_gap_eV": 4.74, "stable_charges": [1, 0], "transition_levels": [{"charges": "+1/0", "above_valence_band_eV": 1.26, "below_conduction_band_eV": 3.47}]}, "structure": {"cell": {"a": 7.013, "c": 6.441}, "sites": [["Zn", "8d", 0.3438, 0.25, 0.125], ["Si", "4a", 0, 0, 0], ["O", "16e", 0.0151, 0.693, 0.3921]], "relaxed_in": "r²SCAN", "starting_structure": "a measured one from the Crystallography Open Database"}, "ground_state": {"method": "r²SCAN", "program": "our DFT code", "energy_above_hull_meV_per_atom": 16, "magnetic_order": "none"}, "notes_on_the_results": {"notes": ["VASP then ran HSE06 on three of the defect's structures and on the perfect cell, with the atoms held. Those are the states that were stable in r²SCAN or might become so, and the hybrid hasn't tested any other charge. The valence-band top is the perfect cell's highest level, moved by r²SCAN's step from its k-point to the true top, and the gap of 4.7 eV is HSE06's by our DFT code.", "As the Fermi level rises through the gap, the defect's charge goes from +1 to 0. (+1/0) lies 1.26 eV above the valence-band top and 3.47 eV below the conduction-band bottom. No negative state was found to be stable in the gap.", "Counting from the valence-band top, the study from r²SCAN's energies, in the same gap, has (+2/+1) at 0.41 eV; (+1/0) at 1.81 eV.", "At a charge of +1, with four unpaired electrons and 81% of the atoms' spin on one Co, it has 4 O at 1.89 Å, where Zn had 4 O at 1.96 Å. At a charge of 0, with three unpaired electrons and 94% of the atoms' spin on one Co, it has 4 O at 1.95 Å, where Zn had 4 O at 1.96 Å.", "In HSE06 some of the charge is in a band at a charge of +2, so that state is left out.", "HSE06 often makes so wide a gap too narrow, by a few tenths of an eV or, in the widest, by over 2 eV, so levels may lie further from one edge or both than is given, and one just inside the true gap may be missed.", "The remaining notes are on the crystal's structure and ground state.", "The crystal lies 16 meV per atom above another structure of this formula, a measured one (COD 9007627) in space group R-3."]}, "run_times": {"this_property": ["Our DFT code, r²SCAN single point (14 atoms, 4×4×4 k-mesh): 8 s on 4 vCPUs (AMD EPYC).", "Our DFT code, HSE06 single point with band energies (14 atoms, 32 k-points, bands at 1 k-point): 18 s on 16 vCPUs (AMD EPYC).", "Our DFT code, r²SCAN single point with band energies (14 atoms, 5×5×5 k-mesh, bands at 4 k-points): 11 s on 4 vCPUs (AMD EPYC).", "Our DFT code, r²SCAN DFPT Γ-point phonons, permittivity and Born charges with their ground state (14 atoms, 4×4×4 k-mesh, further k-points of its own for the field's response): 22 s on 16 vCPUs (AMD EPYC).", "pydefect, finite-size charge corrections, 25 runs: 2 to 4 s each on 4 vCPUs, summing to 66 s.", "Its runs, timed or not, include those on the perfect crystal, and the semilocal search for the defect's structures."]}}